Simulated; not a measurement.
{"formula": "K4(O2)6Cl", "space_group": "Im-3", "property": "effective masses", "method": {"name": "r²SCAN without spin–orbit coupling or phonons, as the bare bands' conductivity masses, averaged over each edge's carriers at 300 K", "program": "The DFT code and BoltzTraP2 26.3.1"}, "notes": ["The distance to the next band is the least at one k-point, among the states within 0.1 eV of the edge.", "The masses are averaged over magnetic domains.", "A density-of-states mass is that of one band with both spins which would hold as many carriers.", "The moments are held in their order, which a real crystal may have lost at 300 K. Another order, even of nearly the same energy, can halve or double a heavy mass.", "The remaining notes are on the crystal's structure and ground state.", "r²SCAN can choose the wrong magnetic order, or give one to a crystal that really has none."], "caution": "Some of these results are doubtful; see the notes after them.", "structure": {"cell": {"a": 8.357}, "sites": [["K", "8c", 0.25, 0.25, 0.25], ["Cl", "2a", 0, 0, 0], ["O", "24g", 0, 0.1216, 0.4246]], "relaxed_in": "r²SCAN", "starting_structure": "a calculated one from the Alexandria database"}, "values": {"electron_mass_mₑ": 3.7, "electron_density_of_states_mass_mₑ": 2.1, "effective_density_of_conduction_states_at_300_K_per_cm3": 7.4e+19, "conduction_bottom_at": "H", "distance_to_the_next_conduction_band_of_its_spin_eV": 0.1, "distance_to_the_conduction_bottom_of_the_other_spin_eV": 0.09, "hole_mass_mₑ": 5.4, "hole_density_of_states_mass_mₑ": 4.7, "effective_density_of_valence_states_at_300_K_per_cm3": 2.6e+20, "valence_top_at": "H", "distance_to_the_next_valence_band_of_its_spin_eV": 0.0, "distance_to_the_valence_top_of_the_other_spin_eV": 0.01}, "ground_state": {"method": "r²SCAN", "program": "dft", "energy_above_hull_meV_per_atom": 51, "magnetic_order": "ferrimagnetic", "kind_of_order_is_decided_in_this_method": false}, "notes_on_the_results": {"notes": ["HSE06 puts the conduction bottom at Γ, so the electrons' masses may differ from these.", "The gap of these bands, 0.62 eV, is well under HSE06's, 1.44, so their edges may be other states than the real ones, or have other shapes.", "The remaining notes are on the crystal's structure and ground state.", "The magnetic order is undecided, since the lowest states are too close to rank with confidence.", "The gap depends on the order: in r²SCAN and on the same k-points, another state, with opposed spins and no net moment, has a gap that is 0.31 eV wider.", "Where a spin is spread over several atoms, as here, the gap in r²SCAN was typically about half of HSE06's in our tests."], "on_the_method": {"known_error": "We have no test on magnets or on bands as narrow as its electrons' and holes', whose masses depend strongly on the functional, and whose real carriers often hop as small polarons."}}, "run_times": {"this_property": ["r²SCAN single point with band energies, 5 runs (17 atoms, 6×6×6 k-mesh, spin-polarised): from 15 s (bands at 9 k-points) to 34 s (bands at 320 k-points) on 16 vCPUs, summing to 1.9 min.", "BoltzTraP2, band interpolation and Boltzmann transport (17 atoms, 9 bands, 171 irreducible k-points): 6 s on 4 vCPUs (AMD EPYC).", "Together these used 30 vCPU-minutes."]}}